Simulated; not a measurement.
{"formula": "MnPuI6", "space_group": "P-31m", "property": "magnetic ground state among collinear orders", "method": {"name": "r²SCAN+U+rVV10 (U = 1.7 eV on Mn)", "program": "dft", "known_error": "On oxides and halides with a U in our tests, it told rightly whether a magnet has a net moment or is an antiferromagnet in 158 of 184, missed measured ordered moments by 0.3 μB on average, and gave an order to 10 of 11 that really have none."}, "notes": ["The moments are spins alone, and a site's is that within a sphere whose radius is about 0.4 of its atom's shortest bond.", "The values with spin–orbit coupling rest on a further run, with no atom moved and the spins started along c. All the others leave it out. A small change in an actinide's spin doesn't show that the coupling matters little.", "A partly filled 5f shell has several states in r²SCAN, and a calculation can end in one that is up to 0.1 eV per atom above the lowest, with another gap and another ranking of the magnetic orders.", "The moments on plutonium are the spins alone, without the orbital moment, which opposes the spin and is usually as large or larger. The real moments on plutonium, and their order, may be quite different, or they may vanish. With five 5f electrons plutonium's real moment is about 1 μB at most, and with six it is zero, so a larger spin here doesn't mean a larger real moment.", "r²SCAN puts the filled 5f levels of plutonium too high and the empty ones too low, so the real gap may be much wider than r²SCAN's, as it was by 1.5 to 2 eV in our tests of three dioxides."], "caution": "Some of these results are doubtful; see the notes after them.", "structure": {"cell": {"a": 7.2, "c": 7.199}, "sites": [["Mn", "1a", 0, 0, 0], ["Pu", "1b", 0, 0, 0.5], ["I", "6k", 0.325, 0, 0.2398]], "relaxed_in": "r²SCAN+U+rVV10 (U = 1.7 eV on Mn)", "starting_structure": "a calculated one from the Alexandria database"}, "values": {"magnetic_order": "antiferromagnetic", "kind_of_order_is_decided_in_this_method": false, "net_moment_μB_per_formula_unit": 0.0, "site_moments_μB": {"Mn": [4.58, -4.58], "Pu": [4.36, -4.36], "I": [0.04, -0.04]}, "with_spin_orbit": {"sizes_of_spin_moments_μB": {"Mn": 4.58, "Pu": 4.14}}, "without_it_on_the_same_k_points": {"sizes_of_spin_moments_μB": {"Mn": 4.58, "Pu": 4.36}}, "list_of_orders": [{"order": "the ground state's order (spins opposed in none of the Mn–Pu pairs at 3.60 Å, half of the Mn–Mn pairs at 7.20 Å and half of the Pu–Pu pairs at 7.20 Å)", "energy_meV_per_magnetic_atom": -1.0}, {"order": "parallel spins", "energy_meV_per_magnetic_atom": 0}, {"order": "spins opposed in half of the Mn–Pu pairs at 3.60 Å, 3/4 of the Mn–Mn pairs at 7.20 Å and none of the Pu–Pu pairs at 7.20 Å", "energy_meV_per_magnetic_atom": 6.6}, {"order": "spins opposed in all of the Mn–Pu pairs at 3.60 Å, half of the Mn–Mn pairs at 7.20 Å and half of the Pu–Pu pairs at 7.20 Å", "energy_meV_per_magnetic_atom": 74}, {"order": "Mn opposed to Pu (spins opposed in all of the Mn–Pu pairs at 3.60 Å, none of the Mn–Mn pairs at 7.20 Å and none of the Pu–Pu pairs at 7.20 Å)", "energy_meV_per_magnetic_atom": 76}]}, "ground_state": {"method": "r²SCAN+U+rVV10", "program": "dft", "energy_above_hull_meV_per_atom": 40}, "notes_on_the_results": {"notes": ["By their coarse meshes of k-points, the list's energies can be several meV off.", "The crystal's relaxation moved far from the starting structure.", "The crystal's relaxation began in space group C2/m with 8 atoms in the primitive cell, and ended within 0.03 Å of the higher symmetry of space group P-31m.", "The magnetic order is undecided, since the lowest states are too close to rank with confidence. One of them has a net moment of 9.0 μB per formula unit, and the values are for another. Spins are parallel out to 3.60 Å, and opposed in half of the Mn–Mn pairs at 7.20 Å and in half of the Pu–Pu pairs at 7.20 Å. The spins form alternating (100) layers, 6.2 Å apart.", "This is the lowest state found from 12 collinear starts. The list's distances and energies, per Mn or Pu atom, are from rougher runs with fewer k-points, on the structure relaxed from parallel spins. With the two compared states relaxed and with the full k-points, this state lies 1.0 meV per Mn or Pu atom below parallel spins. The list leaves out further states, from +66 up.", "The electrons with a U may settle in several states, and this is the lowest that a search found in this cell.", "The ground state's band edges weren't searched for again with spin–orbit coupling, so its gap with that may be too wide."]}}